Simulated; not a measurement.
{"formula": "Cs2NaLaCl6", "space_group": "Fm-3m", "property": "band gap", "method": {"name": "HSE06, without phonons or spin–orbit coupling, but for the values that name the coupling", "program": "dft"}, "values": {"band_gap_eV": 6.52, "gap_type": "direct", "valence_top_at": "Γ", "conduction_bottom_at": "Γ", "least_direct_gap_eV": 6.52, "band_gap_with_spin_orbit_eV": 6.44}, "structure": {"cell": {"a": 10.897}, "sites": [["Cs", "8c", 0.25, 0.25, 0.25], ["Na", "4a", 0, 0, 0], ["La", "4b", 0.5, 0.5, 0.5], ["Cl", "24e", 0.2471, 0, 0]], "relaxed_in": "r²SCAN+rVV10", "starting_structure": "a calculated one from the Materials Project"}, "ground_state": {"method": "r²SCAN+rVV10", "program": "dft", "energy_above_hull_meV_per_atom": 17, "band_gap_eV": 5.4, "magnetic_order": "none"}, "notes_on_the_results": {"notes": ["The gap with spin–orbit coupling is HSE06's, less the 0.08 eV that the coupling takes from the gap in r²SCAN on this structure."], "on_the_method": {"known_error": "In our tests on 19 halides to which it gave over 6 eV, HSE06 was 2 eV narrower than the measured gap on average."}}, "run_times": {"this_property": ["HSE06 single point with band energies (10 atoms, 16 k-points, bands at 2 k-points): 15 s on 16 vCPUs (AMD EPYC).", "r²SCAN single point, 2 runs (10 atoms): 5 s (3×3×3 k-mesh) and 7 s (5×5×5 k-mesh) on 4 vCPUs (AMD EPYC).", "r²SCAN single point with band energies, 2 runs (10 atoms, 3×3×3 k-mesh): 7 s (bands at 2 k-points) and 10 s (bands at 20 k-points) on 4 vCPUs (AMD EPYC).", "r²SCAN+SOC single point with band energies (10 atoms, 3×3×3 k-mesh, with a search for the band edges over many further k-points): 8 s on 16 vCPUs (AMD EPYC).", "Together these used 8.1 vCPU-minutes.", "Of these, the runs added for a study of the band edges with spin–orbit coupling (methods run: r²SCAN, r²SCAN+SOC) used 4.1 vCPU-minutes.", "A calculation may also rest on runs that weren't added for it."]}}